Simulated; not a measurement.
{"formula": "C26H28CdN4O8", "space_group": "P-1", "property": "surface energy and band edges", "of": {"face": "(1 0 -1)", "termination": "H (out of HO), with H (out of CH3) at 0.65 Å, C at 0.81 Å, CH at 1.16 Å, C (out of CH) at 1.45 Å, H (out of CH) at 1.73 Å, C at 2.20 Å, CH2 (out of CH3) at 2.49 Å, O at 2.66 Å, H at 2.74 Å, CH at 2.84 Å, O (out of HO) at 3.16 Å and CH4N at 3.39 Å beneath it as cut"}, "method": {"name": "r²SCAN+rVV10 on a slab, with HSE06 for the band edges that are marked so", "program": "dft", "known_error": "In our tests on ten faces, ionisation energies were on average 0.4 eV off in HSE06 and 0.8 in r²SCAN, and up to 1.1 and 1.7 too low (MgO), and seven faces' affinities 0.3 and 0.4 eV off on average, and up to 0.9 and 1.2; the surface energy is untested."}, "notes": ["Layers, chains or molecules can stay where the learned potential left them, with forces under the limit, so the outer atoms' moves are unsure.", "The cut isn't flat, but goes round some atoms.", "The cut breaks only hydrogen bonds, 2.1 H···O (1.81 Å) per nm², for the two new faces together.", "The slab is bare and stoichiometric. A learned potential (PET-OMat) chose its cut and starting positions, from which r²SCAN+rVV10 relaxed it, with its middle held. A reconstruction may have been missed.", "The remaining notes are on the crystal's structure and ground state.", "The gap in r²SCAN+rVV10 is typically 20 to 30% too narrow, by our tests."], "structure": {"cell": {"a": 7.337, "b": 8.698, "c": 11.028, "alpha": 95.07, "beta": 102.85, "gamma": 112.11}, "sites": [["N", "2i", 0.127, 0.2812, 0.994], ["N", "2i", 0.2772, 0.5604, 0.0555], ["H", "2i", -0.0084, 0.312, 0.2058], ["H", "2i", 0.0677, 0.4636, 0.4196], ["H", "2i", 0.0963, 0.1387, 0.7437], ["H", "2i", 0.2493, 0.3401, 0.2643], ["H", "2i", 0.2154, 0.0852, 0.4226], ["H", "2i", 0.2391, 0.3252, 0.5982], ["H", "2i", 0.2292, 0.6837, 0.453], ["H", "2i", 0.3393, 0.5319, 0.4568], ["H", "2i", 0.3161, 0.9326, 1.002], ["H", "2i", 0.3264, 0.6761, 0.1119], ["H", "2i", 0.3553, 0.0151, 0.8831], ["H", "2i", 0.3533, 0.1019, 0.6546], ["H", "2i", 0.4105, 0.6347, 0.6684], ["H", "2i", 0.4477, 0.7691, 0.8847], ["Cd", "1a", 0, 0, 0], ["C", "2i", 0.1507, 0.3972, 0.2149], ["C", "2i", 0.1819, 0.4104, 0.0873], ["C", "2i", 0.1727, 0.2748, 0.7737], ["C", "2i", 0.1908, 0.3511, 0.8948], ["C", "2i", 0.2093, 0.5592, 0.4092], ["C", "2i", 0.2518, 0.38, 0.6936], ["C", "2i", 0.2869, 0.5282, 0.9329], ["C", "2i", 0.3399, 0.048, 0.4576], ["C", "2i", 0.3405, 0.9819, 0.2316], ["C", "2i", 0.3486, 0.5562, 0.733], ["C", "2i", 0.3697, 0.6335, 0.8539], ["C", "2i", 0.4152, 0.0562, 0.5861], ["C", "2i", 0.424, 0.9916, 0.3705], ["O", "2i", 0.2156, 0.0477, 0.2005], ["O", "2i", 0.2009, 0.5608, 0.2803], ["O", "2i", 0.2478, 0.9524, 0.9206], ["O", "2i", 0.402, 0.9096, 0.154]], "relaxed_in": "r²SCAN+rVV10", "starting_structure": "a measured one from the Crystallography Open Database", "slab": {"atoms": 201, "thickness_A": 19.2, "surface_cell": {"a": 8.7, "b": 11.81, "gamma": 108.4}}}, "values": {"surface_energy_J_per_m2": 0.14, "ionisation_energy_eV": 5.51, "electron_affinity_eV": 2.58, "ionisation_energy_hse06_eV": 5.89, "electron_affinity_hse06_eV": 2.22, "gap_at_face_eV": 2.93, "tensile_surface_stress_averaged_over_directions_N_per_m": 0.1, "outer_atoms_move_out_from_slab_middle_A": {"H": -0.1}}, "ground_state": {"method": "r²SCAN+rVV10", "program": "dft", "energy_above_hull_meV_per_atom": 161, "magnetic_order": "none"}, "run_times": {"this_property": ["The learned potential PET-OMat, first guess at the structure, which DFT may not use (67 atoms): 51 s on 4 vCPUs (AMD EPYC).", "The learned potential PET-OMat, screening and relaxations of candidate slabs, 6 runs: from 9 s (at most 128 atoms) to 29 min (at most 200 atoms, 9 faces) on 16 vCPUs, summing to 46 min.", "r²SCAN+rVV10 relaxation in a fixed cell, 6 runs (cell with vacuum): from 94 s (134 atoms, 4 k-points, 12 steps) to 5.6 min (134 atoms, 6 k-points, 18 steps) on 16 vCPUs (Intel Xeon), summing to 18 min.", "r²SCAN+rVV10 single point, 12 runs: from 7 s (67 atoms, 24 k-points) to 81 s (201 atoms, 6 k-points, cell with vacuum) on 16 vCPUs, summing to 7.4 min.", "r²SCAN+rVV10 single point with band energies, 4 runs: from 18 s (67 atoms, 18 k-points, bands at 1 k-point) to 3.3 min (201 atoms, 6 k-points, bands at 17 k-points, cell with vacuum) on 16 vCPUs (Intel Xeon), summing to 9.2 min.", "HSE06 single point with band energies (67 atoms, 18 k-points, bands at 4 k-points): 38 s on 32 vCPUs (Intel Xeon).", "HSE06 single point, 3 runs (134 atoms, 4 k-points, cell with vacuum): 75 s to 4.2 min each on 16 vCPUs, summing to 7.7 min.", "Together these used 24 vCPU-hours.", "These runs were for 3 cuts of its faces together."]}}